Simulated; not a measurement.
{"formula": "TlAgScBr6", "space_group": "C2", "property": "effective masses", "method": {"name": "r²SCAN+rVV10 without spin–orbit coupling or phonons, as the bare bands' conductivity masses, averaged over each edge's carriers at 300 K", "program": "The DFT code and BoltzTraP2 26.3.1"}, "notes": ["A carrier's mass is the harmonic mean over directions.", "The distance to the next band is the least at one k-point, among the states within 0.1 eV of the edge.", "Spin–orbit coupling on its heavy atoms can change the masses markedly.", "The moments are held in their order, which a real crystal may have lost at 300 K. Another order, even of nearly the same energy, can halve or double a heavy mass.", "The remaining notes are on the crystal's structure and ground state.", "r²SCAN+rVV10 can choose the wrong magnetic order, or give one to a crystal that really has none."], "caution": "Some of these results are doubtful; see the notes after them.", "values": {"electron_mass_mₑ": 3.8, "electron_masses_by_direction_mₑ": {"at 11° from the normal to the bc plane": 1.9, "along b": 7.2, "at 11° from c": 8.2}, "electron_density_of_states_mass_mₑ": 4.9, "effective_density_of_conduction_states_at_300_K_per_cm3": 2.7e+20, "distance_to_the_next_conduction_band_of_its_spin_eV": 2.53, "hole_mass_mₑ": 2.2, "hole_masses_by_direction_mₑ": {"at 8° from [101]": 1.2, "at 4° from [10−1]": 3.4, "along b": 4.1}, "hole_density_of_states_mass_mₑ": 3.2, "effective_density_of_valence_states_at_300_K_per_cm3": 1.5e+20, "distance_to_the_next_valence_band_of_its_spin_eV": 0.08}, "structure": {"cell": {"a": 7.268, "b": 11.645, "c": 6.813, "beta": 94.7}, "sites": [["Tl", "2a", 0, 0, 0], ["Ag", "2b", 0, 0.3236, 0.5], ["Sc", "2b", 0, 0.6678, 0.5], ["Br", "4c", 0.1245, 0.4907, 0.7321], ["Br", "4c", 0.1741, 0.8041, 0.7495], ["Br", "4c", 0.2001, 0.1684, 0.7035]], "relaxed_in": "r²SCAN+rVV10", "starting_structure": "a calculated one from the Alexandria database"}, "ground_state": {"method": "r²SCAN+rVV10", "program": "dft", "energy_above_hull_meV_per_atom": 63, "magnetic_order": "antiferromagnetic"}, "notes_on_the_results": {"notes": ["The gap of these bands, 0.22 eV, is well under HSE06's, 0.71, so their edges may be other states than the real ones, or have other shapes.", "The magnetic cell is twice as large as the crystal's primitive cell. That folds the bands, so the next band can be the same one, brought from another wavevector.", "The remaining notes are on the crystal's structure and ground state.", "In r²SCAN+rVV10, a gap as narrow as this crystal's is often half the real one, or less."], "on_the_method": {"known_error": "We have no test on magnets or on bands as narrow as its electrons', whose masses depend strongly on the functional, and whose real carriers often hop as small polarons."}}, "run_times": {"this_property": ["r²SCAN+rVV10 single point with band energies, 6 runs (18 atoms, 180 k-points, spin-polarised): from 41 s (bands at 1 k-point) to 3.7 min (bands at 248 k-points) on 16 vCPUs, summing to 13 min.", "BoltzTraP2, band interpolation and Boltzmann transport (18 atoms, 10 bands, 508 irreducible k-points): 4 s on 4 vCPUs (AMD EPYC).", "Together these used 3.5 vCPU-hours."]}}